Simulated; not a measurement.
{"formula": "SrMgGe", "space_group": "Pnma", "property": "point defect", "of": {"defect": "interstitial Sr"}, "method": {"name": "r²SCAN supercell at one k-point, searched from several starting structures in PBEsol, corrected for its size, and set against HSE06's band edges", "program": "VASP 6.6.1, with our DFT code for the band edges and the permittivity, and pydefect 0.10.1 for the correction", "known_error": "This sort of defect wasn't checked systematically, but donors' levels deeper than 0.1 eV were 0.4 eV from measured ones on average, and anion vacancies' 0.6 eV; formation energies were 0.5 eV off for Schottky and Frenkel pairs, nearly all in halides, and a like calculation of neutral oxygen vacancies was 0.8 eV off."}, "notes": ["Charges from +2 to 0 were calculated, in a supercell of 48 atoms whose images lie 11.6 Å apart. There, at one mean-value k-point, away from Γ, VASP relaxed nine defect structures with PBEsol, and then, with r²SCAN, the best at each charge that the defect held. A relaxation stops, often at its first step in the second functional, once it is predicted to gain under 4 meV more in the first or 8 meV in the second, and that gain is counted. One that runs out of steps may have up to 50 meV left. The size correction (after Kumagai and Oba) uses a static permittivity of 23 to 31 by axis, from our DFT code's perturbation theory with r²SCAN. That functional gives this crystal a direct gap of only 0.32 eV, so the permittivity is a rough one, from a coarse k-mesh that avoids the points of high symmetry.", "Aligned by the mean electrostatic potential, HSE06's valence-band top lies 0.12 eV below r²SCAN's, and its conduction-band bottom 0.02 eV below r²SCAN's, whose gap is 0.30 eV with the supercell's settings. Unless it is said below, a deep level stays put while those edges move, so its depth changes by that edge's shift.", "Only its likeliest places were calculated, so a lower one may have been missed. Only the nearest neighbours are listed, so longer bonds may be left out.", "The remaining notes are on the crystal's structure and ground state.", "A real form can lie above another if it is made at high pressure or temperature. DFT can also misrank two forms, as r²SCAN puts rutile above anatase, and hcp Co above bcc."], "caution": "The crystal's structure or ground state is in some doubt; see the notes after the results.", "values": {"host_band_gap_eV": 0.39, "stable_charges": [2, 1, 0], "further_charges_may_be_stable": true, "transition_levels": [{"charges": "+2/+1", "above_valence_band_eV": 0.37, "below_conduction_band_eV": 0.02, "kind": "shallow donor"}, {"charges": "+1/0", "above_valence_band_eV": 0.39, "below_conduction_band_eV": 0.01, "kind": "shallow donor"}], "formation_energy_with_fermi_level_at_valence_band_top_eV": {"+2": 2.98, "+1": 3.35, "0": 3.73}, "formation_energy_with_fermi_level_in_mid_gap_eV": 3.37, "growth_for_these_energies": {"favours_the_defect": "most", "chemical_potentials_from_elements_at_0_K_eV": {"Sr": -0.15}, "in_equilibrium_with": ["solid Sr₂Ge from the Materials Project", "solid SrMg₂ from the Materials Project"]}, "opposite_growth": {"chemical_potentials_from_elements_at_0_K_eV": {"Sr": -1.14}, "in_equilibrium_with": ["solid SrMg₂Ge₂ (structure by analogy)"], "adds_to_formation_energy_eV": 0.99}}, "structure": {"cell": {"a": 7.842, "b": 4.605, "c": 8.567}, "sites": [["Sr", "4c", 0.0151, 0.25, 0.1834], ["Mg", "4c", 0.1413, 0.25, 0.5629], ["Ge", "4c", 0.2803, 0.25, 0.8914]], "relaxed_in": "r²SCAN", "starting_structure": "a calculated one from the Materials Project"}, "ground_state": {"method": "r²SCAN", "program": "our DFT code", "energy_above_hull_meV_per_atom": 11, "magnetic_order": "none"}, "notes_on_the_results": {"notes": ["The level (+2/+1) is shallow: no deeper state of its electron was found by a search that began in PBEsol, and a hydrogen-like model with a calculated band mass of 0.3 free-electron masses binds it by roughly 0.023 eV. The level (+1/0) is shallow: no deeper state of its electron was found by a search that began in PBEsol, and a hydrogen-like model with a calculated band mass of 0.3 free-electron masses binds it by under 0.01 eV.", "At a charge of +2, it has 4 Ge at 3.01 to 3.07 Å, 3 Mg at 3.44 to 3.56 Å and 5 Sr at 3.58 to 3.65 Å, and one Mg atom has moved 3.5 Å away from it.", "From its element at 0 K, whatever else that would form, it costs 0.15 eV less.", "No run was made at a negative charge, since the search stops where PBEsol shows no level of the defect's own for more electrons, so such a state isn't ruled out. At a charge of +2, two of the structures began with this Sr exchanged with a nearby Mg. Low-lying results were relaxed at neighbouring charges too. The promising ones were relaxed with r²SCAN too, and were to count only where they lay over 0.05 eV below the best other structure. In VASP's runs with r²SCAN, those led to a lower structure than the rest of the search did, by 0.59 eV at +2. At +2 this Sr has taken the place of one Mg, and lies 0.18 Å from that site. So the defect is there really Sr on Mg's site, with an interstitial Mg 3.44 Å away. At +2 that Mg has 1 Mg at 2.60 Å, 4 Ge at 2.70 to 3.01 Å and 4 Sr at 2.94 to 3.44 Å. No barrier between the forms was calculated, so a higher one may persist, with other levels. With a shallow or a trapped carrier, the defect keeps the form that it has at the charge which binds that carrier. The distortions that might trap a carrier at +2 were sought only on the Sr and the atoms nearest it, which needn't include the displaced Mg. Once this Sr has the site of one Mg, and that atom lies about 3.7 Å away or more, the two are taken as separate defects, and aren't counted here. Those may together cost less.", "Where this defect's charge is +2, an atom has left its site, or a carrier lies some way off, so the defect has no clear centre. The size correction's point charge is then put at whichever of several places, among the defect's parts, makes the correction largest. One point charge describes so extended a defect only roughly, so that energy and its levels are less sure.", "The remaining notes are on the crystal's structure and ground state.", "The crystal lies 11 meV per atom above another structure of this formula, one built by analogy with a form of BaMgGe, in space group P4/nmm.", "In r²SCAN, a gap as narrow as this crystal's is often half the real one, or less."]}, "run_times": {"this_property": ["Our DFT code, r²SCAN single point (12 atoms, 45 k-points): 9 s on 4 vCPUs (AMD EPYC).", "Our DFT code, HSE06 single point with band energies (12 atoms, 54 k-points, bands at 4 k-points): 85 s on 16 vCPUs (AMD EPYC).", "Our DFT code, r²SCAN single point with band energies (12 atoms, 72 k-points, bands at 4 k-points): 10 s on 4 vCPUs (AMD EPYC).", "Our DFT code, r²SCAN DFPT permittivity and Born charges with their ground state (12 atoms, 45 k-points): 1.7 min on 16 vCPUs (AMD EPYC).", "Our DFT code, r²SCAN DFPT Γ-point phonons with their ground state (12 atoms, 45 k-points): 11 min on 16 vCPUs (AMD EPYC).", "pydefect, finite-size charge corrections, 9 runs: 2 to 4 s each on 4 vCPUs, summing to 23 s.", "Its runs, timed or not, include those on the perfect crystal, and any on an element, but not those behind its hull of competing phases."]}}